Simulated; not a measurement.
{"material": "Au₃In on Ge(001)", "family": "metallic compounds on silicon and germanium", "design": {"semiconductor": "Ge", "face": "(001)", "contact": "Au3In"}, "name": "Au₃In on Ge(001)", "semiconductor": "Ge", "semiconductor_face": "(001)", "contact": "Au3In", "contact_structure": "relaxed from COD 1510500", "contact_space_group": "Pmmn", "spin": "none, so any magnetic order is left out", "terminating_element": null, "segregated_element": null, "method": "Periodic cells of alternating semiconductor and contact, each with two interfaces and its own orientation of the contact, which takes the strain. The learned potential PET-MAD chose each cell's endings and arrangement. Our DFT code then relaxed all but the semiconductor's middle in r²SCAN (PAW, 480 eV). A barrier joins r²SCAN's Fermi level to the bulk's HSE06 band edges through the electrostatic potential in that middle, with spin–orbit coupling in the valence edge. It and the interface energy are means of the cell's two interfaces. The interface energy is against the bulk semiconductor and the strained contact, whose strain energy is the learned potential's, at the chemical potentials given, which are in the middle of any range that is left free, and against the pure element for any added atoms. That with no reservoir has each cell at the potentials that favour it least, of those that the two crystals allow. A relaxation has settled once its forces are under 0.12 eV/Å and the next step promises under 0.03 eV, or once they are under 0.35 eV/Å and two steps have gained under 0.03 eV.", "check_against_measurements": {"summary": "This method failed its comparison with measurements on such contacts. Against published barriers of 12 compound contacts on Si and Ge, half of them sputtered nitrides and most with one reading, it was 0.30 eV off (root mean square). The difference between two contacts was 0.36 eV off, which is worse than the 0.26 eV of predicting none, and had the right sign in only 7 of 18 pairs that differ by 0.2 eV or more. Three of the nitrides, including the worst miss, had an amorphous layer at the interface, which the calculation lacks, but it fails without them too. SiGe and interface energies are unchecked. So these values are this method's, and aren't known to be a real contact's.", "properties": {}}, "known_limit": "In the comparison with measurements, six of the seven contacts on Ge whose electron barriers were calculated under 0.35 eV measure 0.49 to 0.60 eV. So a low calculated electron barrier on Ge, or a high one for holes, is probably not a real contact's.", "notes": ["every interface is clean and at 0 K; the search lets the outer 3 to 4 Å of each crystal mix, which for a reactive metal can take up most or all of the contact, as that may be only 11 Å thick", "the search is short and can miss the lowest arrangement, and the barriers have no image lowering or band bending", "the k-mesh is shifted to leave out the zone's centre, so states at a band's very edge aren't sampled; a negative barrier means that the Fermi level lies in the band, and its size is rough", "VASP supplied the band edges' small steps from the k-mesh to the true extrema, and the spin–orbit shift"], "caution": "Some of these results are doubtful; see the notes after them.", "electron_barrier_eV": 0.67, "hole_barrier_eV": -0.02, "hse06_band_gap_eV": 0.65, "interface_energy_J_per_m2": 0.4, "interface_energy_with_no_reservoir_J_per_m2": 0.44, "values_are": "means over the cells", "cells_without_a_result": 0, "barrier_standard_error_eV": 0.08, "barrier_standard_error_is": "from the 0.14 eV by which such a contact's cells usually scatter", "chemical_potentials_against_the_elements_eV": {"Ge": 0.0, "Au": -0.1, "In": -0.29}, "cells": [{"contact_face": "(011)", "contact_strains_percent": [3.1, -2.9], "area_angstrom2": 112.7, "formula": "Au52Ge126In18", "electron_barrier_eV": 0.7, "hole_barrier_eV": -0.05, "interface_energy_J_per_m2": 0.44, "k_mesh": [4, 2, 1], "largest_force_eV_per_angstrom": 0.053, "relaxation_settled": true, "thickest_mixed_layer_angstrom": 0.0, "contact_atoms": 70, "contact_atoms_over_3.6_angstrom_from_the_semiconductors": 49, "structure_from_the_learned_potential": {"lattice_angstrom": [[4.013, 8.027, 0.0], [-12.04, 4.013, 0.0], [0.168, -4.64, 38.309]], "species": ["Au", "Au", "Au", "Au", "Au", "Au", "Au", "Au", "Au", "In", "In", "In", "In", "In", "In", "Au", "Au", "Au", "Au", "Au", "Au", "Au", "Au", "Ge", "Ge", "Ge", "Ge", "Ge", "Ge", "Ge", "Ge", "Ge", "Ge", "Ge", "Ge", "Ge", "Ge", "Ge", "Ge", "Ge", "Ge", "Ge", "Ge", "Ge", "Ge", "Ge", "Ge", "Ge", "Ge", "Ge", "Ge", "Ge", "Ge", "Ge", "Ge", "Ge", "Ge", "Ge", "Ge", "Ge", "Ge", "Ge", "Ge", "Ge", "Ge", "Ge", "Ge", "Ge", "Ge", "Ge", "Ge", "Ge", "Ge", "Ge", "Ge", "Ge", "Ge", "Ge", "Ge", "Ge", "Ge", "Ge", "Ge", "Ge", "Ge", "Ge", "Ge", "Ge", "Ge", "Ge", "Ge", "Ge", "Ge", "Ge", "Ge", "Ge", "Ge", "Ge", "Ge", "Ge", "Ge", "Ge", "Ge", "Ge", "Ge", "Ge", "Ge", "Ge", "Ge", "Ge", "Ge", "Ge", "Ge", "Ge", "Ge", "Ge", "Ge", "Ge", "Ge", "Ge", "Ge", "Ge", "Ge", "Ge", "Ge", "Ge", "Ge", "Ge", "Ge", "Ge", "Ge", "Ge", "Ge", "Ge", "Ge", "Ge", "Ge", "Ge", "Ge", "Ge", "Ge", "Ge", "Ge", "Ge", "Ge", "Ge", "Ge", "Ge", "Ge", "Au", "Au", "Au", "Au", "Au", "Au", "Au", "Au", "In", "In", "In", "In", "In", "In", "Au", "Au", "Au", "Au", "Au", "Au", "Au", "Au", "Au", "Au", "Au", "Au", "Au", "Au", "Au", "Au", "Au", "Au", "In", "In", "In", "In", "In", "In", "Au", "Au", "Au", "Au", "Au", "Au", "Au", "Au", "Au"], "cartesian_positions_angstrom": [[-7.395, 8.26, -17.818], [1.944, 8.267, -17.437], [-4.724, 4.14, -17.404], [-4.753, 6.987, -17.505], [-1.906, 3.132, -17.274], [-7.369, 11.052, -17.04], [-9.742, 6.851, -16.696], [-0.426, 6.887, -16.476], [-6.982, 2.602, -16.515], [-7.217, 5.604, -16.33], [-4.296, 1.708, -15.977], [2.272, 5.924, -15.839], [0.057, 1.487, -15.71], [-5.341, 9.614, -15.626], [-2.86, 5.694, -15.707], [0.111, 4.271, -15.248], [-7.793, 8.211, -15.038], [-5.251, 7.028, -14.67], [-2.365, 3.277, -14.438], [-10.011, 3.971, -14.404], [-5.907, 4.082, -14.399], [-1.916, 8.014, -14.336], [1.855, 8.383, -14.356], [-7.978, 4.031, -12.95], [-0.062, 0.08, -12.938], [-3.856, 7.977, -12.804], [0.718, 4.061, -12.814], [-4.059, 3.953, -12.752], [-8.718, 8.062, -12.752], [-0.004, 8.047, -12.719], [-4.009, 10.059, -11.455], [-8.061, 6.034, -11.46], [0.066, 2.061, -11.455], [-8.105, 10.082, -11.454], [-3.936, 5.989, -11.36], [0.077, 5.988, -11.382], [-4.051, 2.003, -11.283], [-6.05, 10.032, -10.057], [-6.025, 6.044, -10.034], [-1.958, 2.046, -9.988], [-1.939, 5.985, -9.946], [-10.016, 5.975, -9.958], [-2.062, 10.028, -9.922], [2.028, 6.094, -9.907], [-6.025, 8.037, -8.585], [-6.043, 4.047, -8.554], [-10.04, 3.976, -8.546], [2.024, 4.015, -8.553], [-2.002, 8.009, -8.524], [-1.976, 4.007, -8.507], [2.03, 8.092, -8.506], [-8.016, 8.025, -7.124], [-4.025, 8.02, -7.125], [-4.02, 4.023, -7.125], [-8.036, 4.011, -7.112], [0.008, 8.054, -7.1], [4.03, 8.028, -7.09], [0.032, 4.015, -7.096], [0.01, 2.009, -5.672], [0.005, 6.032, -5.684], [-8.028, 6.02, -5.687], [-8.026, 10.026, -5.682], [-4.019, 2.026, -5.678], [-4.019, 6.022, -5.686], [-4.012, 10.028, -5.69], [-6.02, 10.033, -4.257], [-10.033, 6.02, -4.257], [-6.02, 2.007, -4.257], [-6.02, 6.02, -4.257], [2.007, 6.02, -4.257], [-2.007, 2.007, -4.257], [-2.007, 6.02, -4.257], [-10.033, 4.013, -2.838], [-10.033, 8.027, -2.838], [-6.02, 4.013, -2.838], [-6.02, 8.027, -2.838], [2.007, 8.027, -2.838], [-2.007, 4.013, -2.838], [-2.007, 8.027, -2.838], [-4.013, 8.027, -1.419], [-8.027, 4.013, -1.419], [0.0, 8.027, -1.419], [-4.013, 4.013, -1.419], [-8.027, 8.027, -1.419], [0.0, 0.0, -1.419], [0.0, 4.013, -1.419], [-4.013, 10.033, 0.0], [-8.027, 6.02, 0.0], [-4.013, 2.007, 0.0], [-4.013, 6.02, 0.0], [-8.027, 10.033, 0.0], [0.0, 2.007, 0.0], [0.0, 6.02, 0.0], [-2.007, 6.02, 1.419], [-6.02, 2.007, 1.419], [2.007, 6.02, 1.419], [-2.007, 2.007, 1.419], [-6.02, 6.02, 1.419], [-6.02, 10.033, 1.419], [-10.033, 6.02, 1.419], [-2.007, 8.027, 2.838], [-6.02, 4.013, 2.838], [2.007, 8.027, 2.838], [-2.007, 4.013, 2.838], [-6.02, 8.027, 2.838], [-10.033, 4.013, 2.838], [-10.033, 8.027, 2.838], [0.0, 4.013, 4.257], [0.0, 8.027, 4.257], [-8.027, 8.027, 4.257], [0.0, 0.0, 4.257], [-4.013, 4.013, 4.257], [-4.013, 8.027, 4.257], [-8.027, 4.013, 4.257], [-0.014, 6.023, 5.672], [-4.031, 2.009, 5.687], [-8.018, 10.027, 5.678], [0.015, 2.005, 5.675], [-4.033, 6.019, 5.686], [-4.009, 10.036, 5.692], [-8.027, 6.016, 5.697], [-2.002, 2.012, 7.07], [2.001, 6.013, 7.074], [-2.025, 6.029, 7.094], [-10.031, 5.989, 7.129], [-6.014, 10.01, 7.118], [-6.032, 2.033, 7.147], [-6.028, 6.01, 7.143], [2.053, 8.029, 8.479], [-2.038, 4.01, 8.502], [1.978, 4.016, 8.508], [-2.021, 8.026, 8.54], [-6.02, 8.018, 8.577], [-10.025, 3.966, 8.577], [-6.055, 4.03, 8.636], [0.049, 8.029, 9.863], [-0.043, 3.992, 9.917], [-8.072, 8.044, 9.936], [-3.989, 4.003, 10.003], [-8.034, 11.996, 9.978], [-4.005, 8.017, 10.02], [-8.078, 4.003, 10.097], [0.094, 6.039, 11.291], [-4.027, 1.945, 11.369], [-0.062, 1.991, 11.374], [-8.222, 6.102, 11.422], [-3.905, 5.996, 11.473], [-8.063, 9.997, 11.454], [-3.935, 9.968, 11.554], [-6.147, 6.052, 12.685], [-1.756, 6.61, 12.847], [-2.015, 1.966, 12.878], [-10.189, 6.559, 12.925], [-6.058, 9.967, 12.962], [1.936, 5.884, 12.944], [-1.868, 9.726, 13.043], [-3.934, 5.48, 14.213], [-1.254, 4.203, 14.327], [-10.74, 4.255, 14.308], [-4.068, 8.346, 14.254], [0.354, 7.949, 14.423], [-6.461, 4.044, 14.662], [-8.752, 8.142, 14.723], [-3.714, 2.72, 14.974], [3.046, 7.038, 15.217], [-6.292, 6.972, 15.387], [0.703, 2.681, 15.672], [-4.798, 10.713, 15.649], [-1.941, 6.682, 15.89], [-8.659, 5.523, 16.108], [0.779, 5.506, 16.015], [-2.023, 9.517, 16.052], [-1.748, 1.335, 16.651], [-4.359, 5.156, 16.934], [-7.079, 9.336, 16.797], [-1.538, 4.119, 17.242], [-4.333, 8.101, 17.193], [-11.11, 4.19, 17.231], [-0.05, 7.784, 17.689], [-6.822, 3.808, 17.669], [-9.477, 7.871, 17.765], [-4.03, 2.6, 17.976], [-6.735, 6.623, 18.251], [2.617, 6.688, 18.108], [-2.414, 6.395, 18.826], [-5.205, 10.496, 18.683], [0.201, 2.459, 18.802], [-2.446, 9.193, 18.981], [-9.139, 5.348, 19.147], [0.291, 5.278, 19.234], [-2.257, 0.939, 19.635], [-4.759, 5.005, 19.798], [-7.581, 9.014, 19.705], [-4.887, 7.843, 20.136], [-11.456, 3.98, 20.192], [-2.093, 3.745, 20.178]]}, "structure_relaxed_in_r2scan": {"lattice_angstrom": [[4.013, 8.027, 0.0], [-12.04, 4.013, 0.0], [0.183, -4.516, 38.242]], "species": ["Au", "Au", "Au", "Au", "Au", "Au", "Au", "Au", "Au", "In", "In", "In", "In", "In", "In", "Au", "Au", "Au", "Au", "Au", "Au", "Au", "Au", "Ge", "Ge", "Ge", "Ge", "Ge", "Ge", "Ge", "Ge", "Ge", "Ge", "Ge", "Ge", "Ge", "Ge", "Ge", "Ge", "Ge", "Ge", "Ge", "Ge", "Ge", "Ge", "Ge", "Ge", "Ge", "Ge", "Ge", "Ge", "Ge", "Ge", "Ge", "Ge", "Ge", "Ge", "Ge", "Ge", "Ge", "Ge", "Ge", "Ge", "Ge", "Ge", "Ge", "Ge", "Ge", "Ge", "Ge", "Ge", "Ge", "Ge", "Ge", "Ge", "Ge", "Ge", "Ge", "Ge", "Ge", "Ge", "Ge", "Ge", "Ge", "Ge", "Ge", "Ge", "Ge", "Ge", "Ge", "Ge", "Ge", "Ge", "Ge", "Ge", "Ge", "Ge", "Ge", "Ge", "Ge", "Ge", "Ge", "Ge", "Ge", "Ge", "Ge", "Ge", "Ge", "Ge", "Ge", "Ge", "Ge", "Ge", "Ge", "Ge", "Ge", "Ge", "Ge", "Ge", "Ge", "Ge", "Ge", "Ge", "Ge", "Ge", "Ge", "Ge", "Ge", "Ge", "Ge", "Ge", "Ge", "Ge", "Ge", "Ge", "Ge", "Ge", "Ge", "Ge", "Ge", "Ge", "Ge", "Ge", "Ge", "Ge", "Ge", "Ge", "Ge", "Ge", "Au", "Au", "Au", "Au", "Au", "Au", "Au", "Au", "In", "In", "In", "In", "In", "In", "Au", "Au", "Au", "Au", "Au", "Au", "Au", "Au", "Au", "Au", "Au", "Au", "Au", "Au", "Au", "Au", "Au", "Au", "In", "In", "In", "In", "In", "In", "Au", "Au", "Au", "Au", "Au", "Au", "Au", "Au", "Au"], "cartesian_positions_angstrom": [[-7.457, 8.201, -17.752], [2.084, 8.186, -17.398], [-4.709, 4.136, -17.416], [-4.83, 6.925, -17.624], [-1.951, 3.091, -17.215], [-7.373, 11.014, -17.132], [-9.731, 6.763, -16.582], [-0.191, 6.903, -16.201], [-7.049, 2.679, -16.527], [-7.117, 5.614, -16.287], [-4.417, 1.727, -15.821], [2.394, 5.756, -15.856], [0.004, 1.475, -15.628], [-5.447, 9.8, -15.444], [-2.727, 5.669, -15.901], [0.09, 4.226, -15.167], [-7.681, 8.1, -14.947], [-5.0, 7.126, -14.789], [-2.452, 3.28, -14.45], [-10.028, 4.183, -14.205], [-5.942, 3.968, -14.332], [-1.968, 7.808, -14.236], [1.817, 8.274, -14.364], [-7.944, 4.06, -12.838], [-0.142, 0.073, -12.843], [-3.875, 7.964, -12.705], [0.739, 4.04, -12.77], [-4.067, 3.956, -12.708], [-8.706, 8.062, -12.7], [-0.037, 8.057, -12.682], [-4.009, 10.064, -11.413], [-8.055, 6.061, -11.382], [0.04, 2.073, -11.412], [-8.097, 10.069, -11.405], [-3.98, 5.97, -11.314], [0.062, 5.977, -11.376], [-4.063, 2.014, -11.257], [-6.05, 10.038, -10.008], [-6.035, 6.037, -9.958], [-1.976, 2.049, -9.953], [-1.951, 5.979, -9.933], [-10.039, 5.966, -9.924], [-2.058, 10.015, -9.889], [2.01, 6.099, -9.889], [-6.024, 8.042, -8.544], [-6.052, 4.029, -8.521], [-10.038, 3.979, -8.513], [2.015, 4.015, -8.547], [-2.01, 7.996, -8.512], [-1.994, 4.01, -8.487], [2.02, 8.088, -8.492], [-8.029, 8.029, -7.111], [-4.021, 8.018, -7.105], [-4.028, 4.018, -7.106], [-8.038, 4.009, -7.087], [0.0, 8.048, -7.093], [4.02, 8.027, -7.081], [0.023, 4.016, -7.093], [0.009, 2.011, -5.672], [0.005, 6.03, -5.68], [-8.029, 6.024, -5.68], [-8.029, 10.028, -5.676], [-4.02, 2.019, -5.674], [-4.021, 6.019, -5.677], [-4.011, 10.025, -5.678], [-6.02, 10.033, -4.257], [-10.033, 6.02, -4.257], [-6.02, 2.007, -4.257], [-6.02, 6.02, -4.257], [2.007, 6.02, -4.257], [-2.007, 2.007, -4.257], [-2.007, 6.02, -4.257], [-10.033, 4.013, -2.838], [-10.033, 8.027, -2.838], [-6.02, 4.013, -2.838], [-6.02, 8.027, -2.838], [2.007, 8.027, -2.838], [-2.007, 4.013, -2.838], [-2.007, 8.027, -2.838], [-4.013, 8.027, -1.419], [-8.027, 4.013, -1.419], [0.0, 8.027, -1.419], [-4.013, 4.013, -1.419], [-8.027, 8.027, -1.419], [0.0, 0.0, -1.419], [0.0, 4.013, -1.419], [-4.013, 10.033, 0.0], [-8.027, 6.02, 0.0], [-4.013, 2.007, 0.0], [-4.013, 6.02, 0.0], [-8.027, 10.033, 0.0], [0.0, 2.007, 0.0], [0.0, 6.02, 0.0], [-2.007, 6.02, 1.419], [-6.02, 2.007, 1.419], [2.007, 6.02, 1.419], [-2.007, 2.007, 1.419], [-6.02, 6.02, 1.419], [-6.02, 10.033, 1.419], [-10.033, 6.02, 1.419], [-2.007, 8.027, 2.838], [-6.02, 4.013, 2.838], [2.007, 8.027, 2.838], [-2.007, 4.013, 2.838], [-6.02, 8.027, 2.838], [-10.033, 4.013, 2.838], [-10.033, 8.027, 2.838], [0.0, 4.013, 4.257], [0.0, 8.027, 4.257], [-8.027, 8.027, 4.257], [0.0, 0.0, 4.257], [-4.013, 4.013, 4.257], [-4.013, 8.027, 4.257], [-8.027, 4.013, 4.257], [0.001, 6.021, 5.667], [-4.003, 2.011, 5.686], [-8.018, 10.03, 5.668], [0.018, 2.007, 5.67], [-4.01, 6.013, 5.682], [-3.996, 10.034, 5.674], [-8.014, 6.016, 5.678], [-1.978, 2.019, 7.09], [2.011, 6.029, 7.071], [-1.996, 6.012, 7.095], [-10.016, 6.009, 7.095], [-6.004, 10.012, 7.074], [-6.011, 2.015, 7.114], [-6.013, 5.998, 7.113], [2.055, 8.037, 8.487], [-1.972, 4.012, 8.534], [2.009, 4.026, 8.479], [-1.984, 8.019, 8.504], [-5.998, 8.014, 8.504], [-9.997, 3.979, 8.494], [-6.016, 4.005, 8.578], [0.052, 8.03, 9.881], [0.046, 4.009, 9.954], [-8.027, 8.024, 9.877], [-3.969, 3.983, 9.974], [-7.978, 12.0, 9.911], [-3.99, 7.989, 9.926], [-8.05, 3.999, 9.994], [0.131, 6.066, 11.308], [-3.995, 1.959, 11.37], [0.064, 1.963, 11.326], [-8.107, 6.067, 11.322], [-3.946, 5.991, 11.375], [-7.977, 9.995, 11.337], [-3.952, 9.954, 11.386], [-6.101, 6.073, 12.697], [-1.82, 6.306, 12.805], [-1.906, 1.958, 12.783], [-10.029, 6.365, 12.887], [-6.001, 9.986, 12.884], [2.087, 6.27, 12.845], [-1.973, 9.834, 12.911], [-3.975, 5.339, 14.276], [-1.451, 4.027, 14.668], [-10.979, 4.146, 14.264], [-4.102, 8.253, 14.148], [0.26, 7.698, 14.465], [-6.512, 4.133, 14.763], [-8.869, 8.233, 14.635], [-3.876, 2.451, 14.621], [2.851, 6.983, 15.401], [-6.408, 7.074, 15.322], [0.839, 2.696, 15.484], [-4.872, 10.751, 15.525], [-1.965, 6.649, 15.831], [-8.706, 5.513, 16.128], [0.647, 5.343, 16.413], [-2.182, 9.546, 15.901], [-1.759, 1.554, 16.403], [-4.358, 5.348, 17.065], [-7.125, 9.395, 16.759], [-1.703, 4.122, 17.601], [-4.406, 8.178, 17.085], [-11.257, 4.243, 17.196], [-0.093, 7.869, 17.536], [-6.802, 3.95, 17.689], [-9.437, 7.871, 17.893], [-4.154, 2.663, 17.719], [-6.754, 6.761, 18.204], [2.547, 6.701, 18.203], [-2.382, 6.526, 18.839], [-5.216, 10.533, 18.614], [0.184, 2.468, 18.846], [-2.527, 9.3, 18.829], [-9.191, 5.289, 19.039], [0.234, 5.227, 19.477], [-2.327, 1.071, 19.384], [-4.74, 5.099, 19.925], [-7.503, 9.197, 19.737], [-4.851, 7.94, 20.138], [-11.497, 4.084, 20.265], [-2.095, 3.687, 20.541]]}}, {"contact_face": "(111)", "contact_strains_percent": [5.0, -5.6], "area_angstrom2": 96.6, "formula": "Au47Ge108In16", "electron_barrier_eV": 0.67, "hole_barrier_eV": -0.02, "interface_energy_J_per_m2": 0.36, "k_mesh": [4, 2, 1], "largest_force_eV_per_angstrom": 0.078, "relaxation_settled": true, "thickest_mixed_layer_angstrom": 0.0, "contact_atoms": 63, "contact_atoms_over_3.6_angstrom_from_the_semiconductors": 39, "structure_from_the_learned_potential": {"lattice_angstrom": [[8.027, 0.0, 0.0], [0.0, 12.04, 0.0], [1.412, -0.675, 39.098]], "species": ["Au", "Au", "Au", "Au", "Au", "In", "Au", "Au", "In", "In", "Au", "In", "Au", "Au", "Au", "Au", "Au", "Au", "Au", "Ge", "Ge", "Ge", "Ge", "Ge", "Ge", "Ge", "Ge", "Ge", "Ge", "Ge", "Ge", "Ge", "Ge", "Ge", "Ge", "Ge", "Ge", "Ge", "Ge", "Ge", "Ge", "Ge", "Ge", "Ge", "Ge", "Ge", "Ge", "Ge", "Ge", "Ge", "Ge", "Ge", "Ge", "Ge", "Ge", "Ge", "Ge", "Ge", "Ge", "Ge", "Ge", "Ge", "Ge", "Ge", "Ge", "Ge", "Ge", "Ge", "Ge", "Ge", "Ge", "Ge", "Ge", "Ge", "Ge", "Ge", "Ge", "Ge", "Ge", "Ge", "Ge", "Ge", "Ge", "Ge", "Ge", "Ge", "Ge", "Ge", "Ge", "Ge", "Ge", "Ge", "Ge", "Ge", "Ge", "Ge", "Ge", "Ge", "Ge", "Ge", "Ge", "Ge", "Ge", "Ge", "Ge", "Ge", "Ge", "Ge", "Ge", "Ge", "Ge", "Ge", "Ge", "Ge", "Ge", "Ge", "Ge", "Ge", "Ge", "Ge", "Ge", "Ge", "Ge", "Ge", "Ge", "Ge", "Ge", "Au", "Au", "Au", "Au", "Au", "Au", "In", "Au", "In", "In", "Au", "In", "Au", "Au", "Au", "Au", "Au", "Au", "In", "In", "Au", "Au", "Au", "Au", "In", "In", "Au", "Au", "Au", "Au", "Au", "Au", "Au", "Au", "In", "In", "Au", "Au", "Au", "Au", "In", "In", "Au", "Au"], "cartesian_positions_angstrom": [[7.574, 8.592, -16.449], [4.778, 0.686, -15.648], [0.774, 3.759, -15.951], [3.468, 3.226, -15.546], [3.766, 9.848, -14.75], [5.46, 7.5, -14.974], [8.039, 6.279, -14.855], [5.863, 4.533, -15.045], [1.901, 1.057, -14.811], [6.363, 10.646, -14.509], [1.055, 10.203, -14.718], [2.636, 5.762, -14.317], [7.066, 1.974, -14.521], [4.085, 12.011, -12.962], [7.9, 4.12, -12.963], [3.741, 7.926, -12.776], [0.317, 8.152, -12.891], [4.15, 3.886, -12.872], [0.117, 0.039, -12.8], [4.024, 10.035, -11.412], [4.011, 1.906, -11.405], [7.995, 2.127, -11.446], [8.051, 6.103, -11.47], [3.983, 5.9, -11.38], [0.085, 10.064, -11.342], [6.042, 10.036, -9.985], [1.992, 2.019, -9.996], [6.045, 6.046, -10.011], [6.013, 2.009, -9.976], [2.072, 10.068, -9.912], [1.983, 6.0, -9.954], [6.044, 12.044, -8.549], [6.026, 4.031, -8.569], [6.022, 8.035, -8.554], [1.993, 4.001, -8.535], [2.027, 8.025, -8.54], [2.003, 0.042, -8.522], [8.016, 4.008, -7.107], [4.028, 0.018, -7.119], [8.033, 8.023, -7.12], [4.019, 4.025, -7.124], [4.025, 8.03, -7.104], [8.028, 12.038, -7.094], [4.019, 2.019, -5.687], [4.016, 6.022, -5.683], [4.015, 10.047, -5.689], [-0.005, 2.006, -5.678], [-0.0, 6.02, -5.687], [0.001, 10.026, -5.683], [6.02, 10.033, -4.257], [6.02, 2.007, -4.257], [6.02, 6.02, -4.257], [2.007, 10.033, -4.257], [2.007, 2.007, -4.257], [2.007, 6.02, -4.257], [6.02, 12.04, -2.838], [6.02, 4.013, -2.838], [6.02, 8.027, -2.838], [2.007, 12.04, -2.838], [2.007, 4.013, -2.838], [2.007, 8.027, -2.838], [0.0, 8.027, -1.419], [0.0, 0.0, -1.419], [0.0, 4.013, -1.419], [4.013, 8.027, -1.419], [4.013, 0.0, -1.419], [4.013, 4.013, -1.419], [0.0, 10.033, 0.0], [0.0, 2.007, 0.0], [0.0, 6.02, 0.0], [4.013, 10.033, 0.0], [4.013, 2.007, 0.0], [4.013, 6.02, 0.0], [2.007, 6.02, 1.419], [2.007, 10.033, 1.419], [2.007, 2.007, 1.419], [6.02, 6.02, 1.419], [6.02, 10.033, 1.419], [6.02, 2.007, 1.419], [2.007, 8.027, 2.838], [2.007, 12.04, 2.838], [2.007, 4.013, 2.838], [6.02, 8.027, 2.838], [6.02, 12.04, 2.838], [6.02, 4.013, 2.838], [4.013, 4.013, 4.257], [4.013, 8.027, 4.257], [4.013, 0.0, 4.257], [8.027, 4.013, 4.257], [8.027, 8.027, 4.257], [8.027, 0.0, 4.257], [4.011, 6.018, 5.692], [4.012, 10.034, 5.688], [4.011, 2.006, 5.692], [8.019, 6.019, 5.676], [8.024, 10.033, 5.672], [8.022, 2.007, 5.677], [6.026, 2.012, 7.114], [1.991, 2.001, 7.11], [6.026, 6.009, 7.118], [1.988, 6.015, 7.106], [6.029, 10.03, 7.104], [1.992, 10.03, 7.102], [1.974, 4.009, 8.535], [6.027, 4.008, 8.562], [6.039, 12.039, 8.529], [1.978, 8.023, 8.528], [1.981, 12.031, 8.536], [6.028, 8.024, 8.531], [3.984, 4.014, 9.941], [4.014, -0.004, 9.913], [4.0, 8.024, 9.92], [8.028, 4.005, 10.032], [-0.008, 12.037, 10.012], [8.015, 8.013, 10.0], [3.987, 6.029, 11.345], [4.011, 10.033, 11.321], [4.011, 1.991, 11.332], [8.017, 6.022, 11.47], [8.049, 1.989, 11.481], [8.011, 10.018, 11.443], [5.952, 5.989, 12.826], [2.084, 1.923, 12.886], [2.038, 6.051, 12.866], [2.048, 10.036, 12.807], [5.953, 9.946, 12.839], [5.972, 2.007, 12.824], [5.7, 7.979, 14.353], [2.202, 8.098, 14.323], [2.51, 3.983, 14.262], [5.378, 12.042, 14.21], [5.641, 3.963, 14.313], [2.293, -0.106, 14.447], [7.723, 11.346, 15.442], [-0.024, 8.61, 15.988], [0.085, 3.413, 15.692], [4.251, 10.164, 15.861], [4.048, 5.998, 15.72], [3.893, 1.923, 15.681], [1.371, 6.014, 16.009], [6.748, 5.961, 16.084], [5.481, 8.127, 17.339], [1.235, 1.196, 16.874], [1.834, 10.395, 17.238], [5.389, 3.779, 17.206], [6.476, 1.405, 18.199], [2.739, 7.792, 17.758], [2.736, 4.769, 18.145], [6.297, 10.72, 17.97], [3.597, 2.018, 18.497], [8.054, 8.495, 18.807], [3.728, 11.342, 19.086], [7.91, 5.588, 18.657], [0.792, 2.904, 19.079], [4.571, 8.697, 20.007], [0.455, 11.836, 19.43], [5.097, 6.004, 19.208], [1.906, 9.638, 20.557], [6.165, 3.584, 20.083], [2.101, 6.751, 20.287], [5.19, 1.112, 20.984], [6.81, 10.163, 21.078], [3.285, 4.097, 20.802], [2.375, 1.272, 20.937], [6.844, 7.289, 21.036], [4.077, 10.709, 22.072], [0.425, 4.837, 21.54], [3.791, 7.549, 22.519], [-0.269, 1.959, 21.812], [0.985, 11.426, 22.483], [5.407, 5.215, 22.3]]}, "structure_relaxed_in_r2scan": {"lattice_angstrom": [[8.027, 0.0, 0.0], [0.0, 12.04, 0.0], [1.141, -0.495, 39.065]], "species": ["Au", "Au", "Au", "Au", "Au", "In", "Au", "Au", "In", "In", "Au", "In", "Au", "Au", "Au", "Au", "Au", "Au", "Au", "Ge", "Ge", "Ge", "Ge", "Ge", "Ge", "Ge", "Ge", "Ge", "Ge", "Ge", "Ge", "Ge", "Ge", "Ge", "Ge", "Ge", "Ge", "Ge", "Ge", "Ge", "Ge", "Ge", "Ge", "Ge", "Ge", "Ge", "Ge", "Ge", "Ge", "Ge", "Ge", "Ge", "Ge", "Ge", "Ge", "Ge", "Ge", "Ge", "Ge", "Ge", "Ge", "Ge", "Ge", "Ge", "Ge", "Ge", "Ge", "Ge", "Ge", "Ge", "Ge", "Ge", "Ge", "Ge", "Ge", "Ge", "Ge", "Ge", "Ge", "Ge", "Ge", "Ge", "Ge", "Ge", "Ge", "Ge", "Ge", "Ge", "Ge", "Ge", "Ge", "Ge", "Ge", "Ge", "Ge", "Ge", "Ge", "Ge", "Ge", "Ge", "Ge", "Ge", "Ge", "Ge", "Ge", "Ge", "Ge", "Ge", "Ge", "Ge", "Ge", "Ge", "Ge", "Ge", "Ge", "Ge", "Ge", "Ge", "Ge", "Ge", "Ge", "Ge", "Ge", "Ge", "Ge", "Ge", "Ge", "Au", "Au", "Au", "Au", "Au", "Au", "In", "Au", "In", "In", "Au", "In", "Au", "Au", "Au", "Au", "Au", "Au", "In", "In", "Au", "Au", "Au", "Au", "In", "In", "Au", "Au", "Au", "Au", "Au", "Au", "Au", "Au", "In", "In", "Au", "Au", "Au", "Au", "In", "In", "Au", "Au"], "cartesian_positions_angstrom": [[7.799, 8.324, -16.426], [4.872, 0.824, -15.498], [0.796, 3.79, -16.037], [3.433, 3.254, -15.507], [3.813, 9.868, -14.663], [5.582, 7.534, -14.876], [8.06, 6.155, -14.677], [5.918, 4.414, -15.047], [2.007, 0.891, -14.983], [6.388, 10.725, -14.378], [1.038, 10.147, -14.716], [2.705, 5.78, -14.376], [7.306, 1.965, -14.446], [4.056, 12.039, -12.927], [7.899, 4.094, -12.835], [3.754, 7.909, -12.76], [0.228, 8.154, -12.87], [4.152, 3.946, -12.851], [0.301, 0.01, -12.768], [3.965, 10.038, -11.422], [3.992, 1.943, -11.403], [7.975, 2.078, -11.407], [8.029, 6.108, -11.419], [3.98, 5.92, -11.336], [0.047, 10.049, -11.309], [5.986, 10.039, -10.0], [1.985, 2.024, -9.994], [6.035, 6.04, -9.981], [5.985, 1.995, -9.97], [2.041, 10.058, -9.904], [1.967, 6.014, -9.941], [6.019, 12.034, -8.546], [6.017, 4.015, -8.559], [5.997, 8.043, -8.551], [1.976, 4.006, -8.531], [2.017, 8.026, -8.524], [1.99, 0.04, -8.524], [8.006, 4.01, -7.103], [4.011, 0.017, -7.115], [8.016, 8.027, -7.122], [4.006, 4.024, -7.127], [4.013, 8.033, -7.096], [8.014, 12.04, -7.102], [4.016, 2.019, -5.689], [4.014, 6.021, -5.684], [4.012, 10.048, -5.685], [-0.007, 2.006, -5.679], [-0.004, 6.024, -5.688], [-0.001, 10.029, -5.686], [6.02, 10.033, -4.257], [6.02, 2.007, -4.257], [6.02, 6.02, -4.257], [2.007, 10.033, -4.257], [2.007, 2.007, -4.257], [2.007, 6.02, -4.257], [6.02, 12.04, -2.838], [6.02, 4.013, -2.838], [6.02, 8.027, -2.838], [2.007, 12.04, -2.838], [2.007, 4.013, -2.838], [2.007, 8.027, -2.838], [0.0, 8.027, -1.419], [0.0, 0.0, -1.419], [0.0, 4.013, -1.419], [4.013, 8.027, -1.419], [4.013, 0.0, -1.419], [4.013, 4.013, -1.419], [0.0, 10.033, 0.0], [0.0, 2.007, 0.0], [0.0, 6.02, 0.0], [4.013, 10.033, 0.0], [4.013, 2.007, 0.0], [4.013, 6.02, 0.0], [2.007, 6.02, 1.419], [2.007, 10.033, 1.419], [2.007, 2.007, 1.419], [6.02, 6.02, 1.419], [6.02, 10.033, 1.419], [6.02, 2.007, 1.419], [2.007, 8.027, 2.838], [2.007, 12.04, 2.838], [2.007, 4.013, 2.838], [6.02, 8.027, 2.838], [6.02, 12.04, 2.838], [6.02, 4.013, 2.838], [4.013, 4.013, 4.257], [4.013, 8.027, 4.257], [4.013, 0.0, 4.257], [8.027, 4.013, 4.257], [8.027, 8.027, 4.257], [8.027, 0.0, 4.257], [4.023, 6.015, 5.691], [4.021, 10.032, 5.688], [4.02, 2.007, 5.693], [8.029, 6.016, 5.679], [8.035, 10.028, 5.674], [8.031, 2.009, 5.678], [6.039, 2.011, 7.119], [2.001, 1.993, 7.112], [6.037, 5.998, 7.123], [2.005, 6.007, 7.107], [6.041, 10.017, 7.107], [2.005, 10.02, 7.107], [1.997, 4.001, 8.534], [6.046, 4.003, 8.58], [6.072, 12.03, 8.517], [1.998, 8.01, 8.532], [2.004, 12.021, 8.534], [6.04, 8.006, 8.536], [3.995, 4.003, 9.957], [4.051, -0.019, 9.892], [4.016, 7.998, 9.933], [8.063, 4.0, 10.037], [0.018, 12.022, 10.007], [8.033, 8.002, 9.992], [3.981, 6.008, 11.384], [4.058, 10.024, 11.307], [4.062, 1.959, 11.325], [8.029, 6.021, 11.47], [8.096, 1.977, 11.471], [8.035, 9.998, 11.431], [5.966, 5.993, 12.819], [2.135, 1.866, 12.864], [2.018, 6.071, 12.917], [2.083, 10.066, 12.754], [5.997, 9.948, 12.829], [6.032, 2.037, 12.794], [5.664, 7.973, 14.327], [2.35, 8.171, 14.292], [2.557, 3.906, 14.233], [5.461, 12.071, 14.187], [5.706, 3.962, 14.307], [2.289, -0.146, 14.438], [7.7, 11.272, 15.5], [-0.032, 8.492, 15.921], [0.11, 3.366, 15.785], [4.386, 10.146, 15.797], [4.114, 5.958, 15.724], [3.965, 1.889, 15.637], [1.409, 5.956, 15.748], [6.801, 5.886, 16.13], [5.519, 8.09, 17.325], [1.339, 1.103, 16.787], [1.91, 10.268, 17.014], [5.337, 3.738, 17.207], [6.34, 1.366, 18.368], [2.759, 7.685, 17.607], [2.613, 4.778, 18.049], [6.148, 10.711, 18.071], [3.508, 2.052, 18.495], [8.263, 8.568, 18.75], [3.491, 11.383, 19.124], [7.892, 5.697, 18.707], [0.659, 2.884, 18.818], [4.459, 8.776, 19.888], [0.512, 11.738, 19.236], [4.993, 6.026, 19.194], [1.872, 9.736, 20.819], [6.244, 3.713, 20.078], [2.216, 6.789, 20.265], [5.006, 1.333, 21.004], [6.895, 10.184, 20.962], [3.28, 4.104, 20.715], [2.16, 1.387, 20.91], [6.768, 7.427, 20.932], [4.315, 10.776, 21.936], [0.319, 5.106, 21.558], [3.743, 7.795, 22.509], [-0.419, 2.083, 21.847], [0.716, 11.595, 22.522], [5.324, 5.411, 22.258]]}}, {"contact_face": "(010)", "contact_strains_percent": [6.2, -6.7], "area_angstrom2": 96.6, "formula": "Au52Ge102In22", "electron_barrier_eV": 0.64, "hole_barrier_eV": 0.01, "interface_energy_J_per_m2": 0.4, "k_mesh": [4, 4, 1], "largest_force_eV_per_angstrom": 0.054, "relaxation_settled": true, "thickest_mixed_layer_angstrom": 0.0, "contact_atoms": 74, "contact_atoms_over_3.6_angstrom_from_the_semiconductors": 53, "structure_from_the_learned_potential": {"lattice_angstrom": [[4.013, 8.027, 0.0], [-8.027, 8.027, 0.0], [0.31, -0.939, 39.998]], "species": ["Au", "Au", "Au", "In", "In", "Au", "In", "In", "Au", "Au", "Au", "Au", "Au", "Au", "Au", "In", "In", "Au", "In", "In", "Au", "In", "Au", "Au", "Au", "Ge", "Ge", "Ge", "Ge", "Ge", "Ge", "Ge", "Ge", "Ge", "Ge", "Ge", "Ge", "Ge", "Ge", "Ge", "Ge", "Ge", "Ge", "Ge", "Ge", "Ge", "Ge", "Ge", "Ge", "Ge", "Ge", "Ge", "Ge", "Ge", "Ge", "Ge", "Ge", "Ge", "Ge", "Ge", "Ge", "Ge", "Ge", "Ge", "Ge", "Ge", "Ge", "Ge", "Ge", "Ge", "Ge", "Ge", "Ge", "Ge", "Ge", "Ge", "Ge", "Ge", "Ge", "Ge", "Ge", "Ge", "Ge", "Ge", "Ge", "Ge", "Ge", "Ge", "Ge", "Ge", "Ge", "Ge", "Ge", "Ge", "Ge", "Ge", "Ge", "Ge", "Ge", "Ge", "Ge", "Ge", "Ge", "Ge", "Ge", "Ge", "Ge", "Ge", "Ge", "Ge", "Ge", "Ge", "Ge", "Ge", "Ge", "Ge", "Ge", "Ge", "Ge", "Ge", "Ge", "Ge", "Ge", "Ge", "Ge", "Ge", "Ge", "Au", "Au", "Au", "In", "In", "Au", "Au", "In", "In", "Au", "In", "Au", "Au", "Au", "Au", "Au", "Au", "In", "Au", "Au", "In", "In", "Au", "In", "Au", "Au", "Au", "Au", "Au", "Au", "Au", "Au", "Au", "In", "In", "In", "In", "Au", "Au", "Au", "Au", "Au", "Au", "Au", "Au", "Au", "Au", "Au", "Au"], "cartesian_positions_angstrom": [[-4.451, 14.244, -15.403], [-1.63, 7.639, -15.619], [-2.336, 3.414, -15.77], [3.085, 9.03, -16.228], [0.47, 4.261, -15.515], [-6.346, 9.852, -15.059], [-3.94, 6.058, -15.399], [-2.463, 10.442, -15.149], [0.728, 8.944, -14.506], [-1.862, 12.868, -13.713], [-1.573, 5.272, -13.732], [-4.852, 12.057, -13.658], [-4.096, 8.325, -13.716], [1.326, 6.236, -13.781], [-6.738, 7.517, -13.423], [-1.442, 8.011, -12.765], [-3.539, 3.374, -13.157], [-2.9, 10.534, -12.304], [-6.169, 10.054, -12.276], [2.812, 8.497, -12.749], [-0.738, 3.085, -11.932], [-3.898, 13.69, -11.659], [-3.925, 5.978, -11.778], [-0.106, 5.875, -11.454], [-0.481, 9.998, -11.001], [-2.148, 6.016, -9.996], [1.946, 5.98, -10.074], [-5.779, 5.999, -10.049], [1.809, 10.069, -10.091], [-5.33, 10.035, -9.776], [-2.76, 10.1, -9.748], [2.057, 8.022, -8.666], [-2.045, 3.99, -8.563], [-5.912, 7.977, -8.554], [-2.077, 8.026, -8.54], [-5.958, 12.075, -8.527], [-2.029, 12.106, -8.498], [0.027, 8.03, -7.204], [0.002, 4.004, -7.166], [-7.992, 8.054, -7.188], [-0.009, 11.988, -7.095], [-4.001, 7.974, -7.015], [-4.008, 12.143, -7.033], [0.004, 2.014, -5.71], [0.0, 6.025, -5.727], [0.001, 9.986, -5.686], [-4.013, 5.962, -5.649], [-4.012, 10.058, -5.678], [-4.013, 14.135, -5.657], [-6.02, 6.02, -4.257], [-6.02, 10.033, -4.257], [2.007, 6.02, -4.257], [-2.007, 2.007, -4.257], [-2.007, 6.02, -4.257], [-2.007, 10.033, -4.257], [-6.02, 8.027, -2.838], [-6.02, 12.04, -2.838], [2.007, 8.027, -2.838], [-2.007, 4.013, -2.838], [-2.007, 8.027, -2.838], [-2.007, 12.04, -2.838], [-4.013, 4.013, -1.419], [-4.013, 8.027, -1.419], [-4.013, 12.04, -1.419], [-8.027, 8.027, -1.419], [0.0, 4.013, -1.419], [0.0, 8.027, -1.419], [-4.013, 6.02, 0.0], [-4.013, 10.033, 0.0], [-4.013, 14.047, 0.0], [0.0, 2.007, 0.0], [0.0, 6.02, 0.0], [0.0, 10.033, 0.0], [-2.007, 2.007, 1.419], [-2.007, 6.02, 1.419], [-2.007, 10.033, 1.419], [-6.02, 6.02, 1.419], [-6.02, 10.033, 1.419], [2.007, 6.02, 1.419], [-2.007, 4.013, 2.838], [-2.007, 8.027, 2.838], [-2.007, 12.04, 2.838], [-6.02, 8.027, 2.838], [-6.02, 12.04, 2.838], [2.007, 8.027, 2.838], [-8.027, 8.027, 4.257], [0.0, 4.013, 4.257], [0.0, 8.027, 4.257], [-4.013, 4.013, 4.257], [-4.013, 8.027, 4.257], [-4.013, 12.04, 4.257], [0.001, 2.019, 5.668], [-0.004, 6.013, 5.698], [-0.005, 10.038, 5.684], [-4.015, 6.015, 5.694], [-4.016, 10.034, 5.683], [-4.02, 14.036, 5.675], [-1.998, 2.032, 7.088], [-2.025, 14.027, 7.106], [2.015, 5.992, 7.117], [-6.03, 10.043, 7.1], [-2.016, 10.029, 7.115], [-2.012, 6.006, 7.138], [2.04, 8.043, 8.466], [-6.07, 8.027, 8.493], [-2.02, 8.027, 8.545], [-2.027, 12.028, 8.559], [-2.003, 3.995, 8.584], [-6.014, 12.016, 8.581], [0.066, 8.052, 9.88], [-4.092, 8.025, 9.913], [3.989, 8.031, 9.954], [-0.028, 11.988, 9.998], [0.014, 3.993, 10.033], [-4.008, 12.003, 10.045], [0.08, 6.094, 11.35], [-4.05, 6.021, 11.336], [-0.008, 1.968, 11.467], [-0.02, 9.964, 11.419], [-4.016, 9.946, 11.464], [-4.04, 14.07, 11.41], [-1.984, 6.541, 12.592], [-2.003, 9.198, 12.766], [-2.05, 2.193, 12.872], [-6.014, 9.938, 12.948], [-6.031, 6.013, 12.804], [2.027, 6.206, 12.92], [-1.824, 4.458, 14.12], [1.768, 8.236, 14.392], [-5.823, 7.909, 14.373], [0.907, 4.051, 14.532], [-2.775, 12.278, 14.711], [-2.172, 9.68, 15.22], [-4.253, 5.394, 15.335], [0.43, 10.741, 15.454], [-1.621, 6.876, 15.511], [-5.052, 13.813, 15.406], [-0.04, 0.801, 16.007], [-5.128, 10.342, 15.54], [-0.98, 3.379, 16.733], [0.564, 5.702, 16.944], [-3.944, 7.955, 16.644], [0.353, 8.415, 16.916], [-2.494, 14.472, 16.795], [-2.149, 9.657, 18.119], [-3.811, 11.995, 17.387], [0.534, 10.843, 18.319], [-4.025, 5.51, 18.193], [1.284, 3.536, 18.541], [-6.128, 8.954, 18.138], [2.958, 6.517, 18.256], [-1.506, 6.787, 18.54], [-3.846, 7.87, 19.788], [-1.818, 11.972, 19.669], [0.791, 5.771, 20.186], [-0.967, 1.283, 18.727], [-4.442, 10.675, 19.83], [-2.498, 14.677, 19.744], [0.486, 8.539, 19.942], [-1.412, 4.129, 19.632], [-6.105, 8.888, 21.419], [-3.875, 12.887, 21.587], [-1.576, 7.016, 21.388], [0.513, 10.997, 21.362], [-2.263, 9.746, 21.408], [-4.211, 5.597, 21.512], [2.984, 7.314, 20.98], [1.58, 3.63, 21.749], [-4.354, 10.661, 23.405], [-2.262, 14.712, 23.195], [0.015, 8.816, 22.971], [-1.173, 4.574, 22.525], [-3.779, 7.896, 23.134], [-1.687, 11.855, 23.294], [1.355, 6.119, 23.196], [-0.763, 1.966, 21.559]]}, "structure_relaxed_in_r2scan": {"lattice_angstrom": [[4.013, 8.027, 0.0], [-8.027, 8.027, 0.0], [0.356, -0.915, 39.883]], "species": ["Au", "Au", "Au", "In", "In", "Au", "In", "In", "Au", "Au", "Au", "Au", "Au", "Au", "Au", "In", "In", "Au", "In", "In", "Au", "In", "Au", "Au", "Au", "Ge", "Ge", "Ge", "Ge", "Ge", "Ge", "Ge", "Ge", "Ge", "Ge", "Ge", "Ge", "Ge", "Ge", "Ge", "Ge", "Ge", "Ge", "Ge", "Ge", "Ge", "Ge", "Ge", "Ge", "Ge", "Ge", "Ge", "Ge", "Ge", "Ge", "Ge", "Ge", "Ge", "Ge", "Ge", "Ge", "Ge", "Ge", "Ge", "Ge", "Ge", "Ge", "Ge", "Ge", "Ge", "Ge", "Ge", "Ge", "Ge", "Ge", "Ge", "Ge", "Ge", "Ge", "Ge", "Ge", "Ge", "Ge", "Ge", "Ge", "Ge", "Ge", "Ge", "Ge", "Ge", "Ge", "Ge", "Ge", "Ge", "Ge", "Ge", "Ge", "Ge", "Ge", "Ge", "Ge", "Ge", "Ge", "Ge", "Ge", "Ge", "Ge", "Ge", "Ge", "Ge", "Ge", "Ge", "Ge", "Ge", "Ge", "Ge", "Ge", "Ge", "Ge", "Ge", "Ge", "Ge", "Ge", "Ge", "Ge", "Ge", "Ge", "Au", "Au", "Au", "In", "In", "Au", "Au", "In", "In", "Au", "In", "Au", "Au", "Au", "Au", "Au", "Au", "In", "Au", "Au", "In", "In", "Au", "In", "Au", "Au", "Au", "Au", "Au", "Au", "Au", "Au", "Au", "In", "In", "In", "In", "Au", "Au", "Au", "Au", "Au", "Au", "Au", "Au", "Au", "Au", "Au", "Au"], "cartesian_positions_angstrom": [[-4.543, 14.269, -15.373], [-1.681, 7.644, -15.571], [-2.409, 3.416, -15.733], [3.047, 9.006, -16.188], [0.462, 4.292, -15.48], [-6.415, 9.893, -15.02], [-3.886, 5.974, -15.435], [-2.444, 10.428, -15.146], [0.719, 8.95, -14.463], [-1.772, 12.874, -13.658], [-1.538, 5.201, -13.666], [-4.8, 12.06, -13.637], [-4.054, 8.269, -13.763], [1.278, 6.242, -13.746], [-6.712, 7.506, -13.42], [-1.424, 7.999, -12.731], [-3.522, 3.339, -13.09], [-2.84, 10.53, -12.315], [-6.027, 9.985, -12.278], [2.839, 8.429, -12.755], [-0.753, 3.024, -11.898], [-3.892, 13.687, -11.638], [-3.909, 5.922, -11.718], [-0.123, 5.871, -11.409], [-0.477, 10.015, -10.919], [-2.15, 6.058, -9.948], [1.943, 5.987, -10.06], [-5.786, 5.988, -10.018], [1.818, 10.085, -10.03], [-5.365, 10.021, -9.735], [-2.796, 10.122, -9.747], [2.049, 8.017, -8.651], [-2.039, 4.02, -8.54], [-5.929, 7.961, -8.523], [-2.089, 8.069, -8.528], [-5.974, 12.08, -8.524], [-2.033, 12.097, -8.48], [0.016, 8.045, -7.195], [0.005, 4.011, -7.147], [-8.005, 8.047, -7.168], [-0.013, 11.995, -7.084], [-4.008, 7.986, -7.006], [-4.021, 12.141, -7.034], [0.001, 2.012, -5.703], [0.001, 6.034, -5.727], [0.004, 9.996, -5.68], [-4.013, 5.971, -5.648], [-4.014, 10.061, -5.674], [-4.016, 14.124, -5.653], [-6.02, 6.02, -4.257], [-6.02, 10.033, -4.257], [2.007, 6.02, -4.257], [-2.007, 2.007, -4.257], [-2.007, 6.02, -4.257], [-2.007, 10.033, -4.257], [-6.02, 8.027, -2.838], [-6.02, 12.04, -2.838], [2.007, 8.027, -2.838], [-2.007, 4.013, -2.838], [-2.007, 8.027, -2.838], [-2.007, 12.04, -2.838], [-4.013, 4.013, -1.419], [-4.013, 8.027, -1.419], [-4.013, 12.04, -1.419], [-8.027, 8.027, -1.419], [0.0, 4.013, -1.419], [0.0, 8.027, -1.419], [-4.013, 6.02, 0.0], [-4.013, 10.033, 0.0], [-4.013, 14.047, 0.0], [0.0, 2.007, 0.0], [0.0, 6.02, 0.0], [0.0, 10.033, 0.0], [-2.007, 2.007, 1.419], [-2.007, 6.02, 1.419], [-2.007, 10.033, 1.419], [-6.02, 6.02, 1.419], [-6.02, 10.033, 1.419], [2.007, 6.02, 1.419], [-2.007, 4.013, 2.838], [-2.007, 8.027, 2.838], [-2.007, 12.04, 2.838], [-6.02, 8.027, 2.838], [-6.02, 12.04, 2.838], [2.007, 8.027, 2.838], [-8.027, 8.027, 4.257], [0.0, 4.013, 4.257], [0.0, 8.027, 4.257], [-4.013, 4.013, 4.257], [-4.013, 8.027, 4.257], [-4.013, 12.04, 4.257], [0.008, 2.018, 5.669], [-0.004, 6.011, 5.699], [-0.0, 10.038, 5.684], [-4.011, 6.013, 5.693], [-4.01, 10.035, 5.685], [-4.016, 14.035, 5.678], [-1.99, 2.03, 7.085], [-2.019, 14.029, 7.103], [2.018, 5.99, 7.114], [-6.023, 10.043, 7.099], [-2.006, 10.028, 7.115], [-2.012, 6.006, 7.138], [2.041, 8.04, 8.461], [-6.058, 8.026, 8.492], [-2.01, 8.025, 8.55], [-2.011, 12.03, 8.551], [-2.0, 3.992, 8.582], [-6.003, 12.014, 8.58], [0.077, 8.046, 9.881], [-4.081, 8.025, 9.91], [3.997, 8.027, 9.94], [-0.019, 11.989, 9.992], [0.021, 3.995, 10.018], [-3.99, 11.997, 10.023], [0.097, 6.078, 11.35], [-4.02, 6.022, 11.335], [-0.007, 1.967, 11.447], [-0.022, 9.956, 11.422], [-3.997, 9.95, 11.458], [-4.017, 14.059, 11.389], [-1.957, 6.553, 12.589], [-1.997, 9.204, 12.778], [-2.039, 2.154, 12.856], [-6.013, 9.948, 12.915], [-6.007, 6.028, 12.78], [2.064, 6.217, 12.9], [-1.838, 4.434, 14.106], [1.803, 8.219, 14.424], [-5.82, 7.923, 14.345], [0.91, 4.037, 14.5], [-2.747, 12.273, 14.68], [-2.204, 9.664, 15.245], [-4.245, 5.383, 15.356], [0.44, 10.732, 15.458], [-1.64, 6.885, 15.48], [-5.035, 13.804, 15.409], [0.012, 0.877, 15.962], [-5.142, 10.317, 15.585], [-1.003, 3.409, 16.732], [0.556, 5.727, 16.873], [-3.969, 7.928, 16.658], [0.323, 8.426, 16.92], [-2.504, 14.503, 16.733], [-2.195, 9.668, 18.124], [-3.841, 12.028, 17.35], [0.478, 10.824, 18.337], [-4.036, 5.483, 18.21], [1.306, 3.544, 18.469], [-6.166, 8.949, 18.146], [2.984, 6.512, 18.225], [-1.545, 6.796, 18.469], [-3.879, 7.844, 19.777], [-1.88, 12.008, 19.652], [0.757, 5.776, 20.054], [-1.011, 1.282, 18.665], [-4.434, 10.673, 19.791], [-2.543, 14.702, 19.752], [0.407, 8.538, 19.945], [-1.412, 4.081, 19.612], [-6.054, 8.91, 21.391], [-3.875, 12.949, 21.56], [-1.624, 6.977, 21.315], [0.54, 11.01, 21.349], [-2.205, 9.76, 21.369], [-4.231, 5.582, 21.523], [2.912, 7.36, 20.907], [1.625, 3.675, 21.66], [-4.342, 10.696, 23.343], [-2.233, 14.742, 23.206], [0.071, 8.765, 22.864], [-1.123, 4.566, 22.471], [-3.773, 7.935, 23.059], [-1.749, 11.904, 23.3], [1.33, 6.126, 23.114], [-0.662, 1.959, 21.561]]}}], "notes_on_the_results": {"notes": ["at hole barriers under 0.02 eV the Fermi level is inside r²SCAN's own valence band, whose holes may hold the barrier up", "the search could add or remove atoms at the chemical potentials given, as if from a reservoir, and the interface energy includes what that gained; had the two crystals been their only source, with pure elements left over, the same cells would give 0.44 J/m², or less if those elements reacted in turn"]}, "run_times": ["structure search with the learned potential PET-MAD, 3 runs (171 to 196 atoms): 766 to 1,338 s each on 16 vCPUs (AMD EPYC).", "r²SCAN relaxation in our DFT code, 3 runs (171 to 196 atoms): 146 to 578 s each on 60 vCPUs (AMD EPYC, Intel Xeon).", "r²SCAN single point in our DFT code (196 atoms): 626 s on 60 vCPUs (AMD EPYC).", "r²SCAN single point in our DFT code, 2 runs (171 to 176 atoms): 134 to 321 s each on 60 vCPUs (AMD EPYC)."]}